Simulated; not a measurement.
{"formula": "Mg2SnO4", "space_group": "Imma", "property": "point defect", "of": {"defect": "interstitial Mg"}, "method": {"name": "r²SCAN supercell at one k-point, searched from several starting structures in PBEsol, corrected for its size, and set against HSE06's band edges", "program": "VASP 6.6.1, with our DFT code for the band edges and the permittivity, and pydefect 0.10.1 for the correction"}, "notes": ["Charges from +2 to 0 were calculated, in a supercell of 84 atoms whose images lie 10.5 Å apart. There, at one mean-value k-point, away from Γ, VASP relaxed seven defect structures with PBEsol, and then, with r²SCAN, the best at each charge that the defect held. A relaxation stops, often at its first step in the second functional, once it is predicted to gain under 4 meV more in the first or 8 meV in the second, and that gain is counted. One that runs out of steps may have up to 50 meV left. The size correction (after Kumagai and Oba) uses a static permittivity of 7.5 to 8.8 by axis.", "Only its likeliest places were calculated, so a lower one may have been missed. Only the nearest neighbours are listed, so longer bonds may be left out. HSE06 often makes so wide a gap too narrow, by a few tenths of an eV or, in the widest, by over 2 eV, so levels may lie further from one edge or both than is given, and one just inside the true gap may be missed. The edges' error also passes into the formation energies of charged states, and of those with a shallow or localised carrier.", "The remaining notes are on the crystal's structure and ground state.", "The gap in r²SCAN is typically 20 to 30% too narrow, by our tests."], "caution": "Some of these results are doubtful; see the notes after them.", "structure": {"cell": {"a": 6.046, "b": 6.216, "c": 8.596}, "sites": [["Mg", "4c", 0.25, 0.25, 0.25], ["Mg", "4e", 0, 0.25, 0.6371], ["Sn", "4a", 0, 0, 0], ["O", "8h", 0, 0.0181, 0.2357], ["O", "8i", 0.2334, 0.25, 0.0037]], "relaxed_in": "r²SCAN", "starting_structure": "a calculated one from the Materials Project"}, "values": {"host_band_gap_eV": 4.48, "stable_charges": [2, 1], "further_charges_may_be_stable": true, "transition_levels": [{"charges": "+2/+1", "above_valence_band_eV": null, "below_conduction_band_eV": null}], "formation_energy_with_fermi_level_at_valence_band_top_eV": {"+2": -3.3, "+1": null}, "formation_energy_with_fermi_level_in_mid_gap_eV": 1.18, "growth_for_these_energies": {"favours_the_defect": "most", "chemical_potentials_from_elements_at_0_K_eV": {"Mg": -3.14}, "in_equilibrium_with": ["elemental Sn", "solid MgO from the Materials Project"]}, "opposite_growth": {"chemical_potentials_from_elements_at_0_K_eV": {"Mg": -4.85}, "in_equilibrium_with": ["O₂ gas at 1000 K and 1 bar", "solid SnO₂ from the Materials Project"], "adds_to_formation_energy_eV": 1.71}, "unpaired_electrons": {"+2": 0, "+1": 1}}, "ground_state": {"method": "r²SCAN", "program": "our DFT code", "energy_above_hull_meV_per_atom": 10, "magnetic_order": "none"}, "notes_on_the_results": {"notes": ["Aligned by the mean electrostatic potential, HSE06's valence-band top lies 0.81 eV below r²SCAN's, and its conduction-band bottom 0.20 eV above r²SCAN's, whose gap is 3.47 eV with the supercell's settings. These values leave out spin–orbit coupling, which hardly changes the ground state's gap. Unless it is said below, a deep level stays put while those edges move, so its depth changes by that edge's shift.", "It isn't known whether the defect can turn negative.", "At a charge of +2, it has 5 O at 1.91 to 2.25 Å, and one Mg atom has moved 1.5 Å away from it. At a charge of +1 the defect has the localised electron. 30% of its orbital is on one Sn, with 38% in all on five O nearby. The Sn's 6 bonds to O, of 2.02 to 2.20 Å, lengthen by between 0.03 and 0.22 Å.", "From its element at 0 K, whatever else that would form, it costs 3.14 eV less.", "The following capture's numbers are only for information, and aren't settled, since the energy of one of its two charges isn't. At a charge of +1 the defect can capture a hole from the valence-band top, which frees 4.13 eV. The atoms then move, by 1.6 amu^½ Å in mass-weighted distance, and give 0.94 eV to phonons, so the emission peaks at 3.19 eV. Of that relaxation, 0.28 eV is the correction for the cell's size, mostly for the ions' polarisation beyond it. The motion and its forces are only those within the cell. By the forces that set off that motion, the phonons' mean energy is 65 meV, and so the Huang–Rhys factor is 15. That makes the band 0.58 eV wide at half its height in the cold, and 0.63 eV at 300 K. The two states' parabolas cross 2.7 eV up, which is the classical barrier to capture without light. Any error in HSE06's gap passes into these energies.", "At a charge of +1 the electron is loosely trapped. In our tests such ones came out up to 1.1 eV deeper than in HSE06, so that charge's energy and levels aren't settled. Whether a charge more negative than +1 is stable isn't known, since that turns on an energy that this method can't give.", "These numbers aren't settled, and are only for information. With the Fermi level at the valence-band top, the formation energy came out at 0.84 eV at a charge of +1 and 5.24 eV or less at 0. A bound isn't a run's energy, but that of the next charge with a weakly bound carrier added. A localised carrier's energy is from an orbital of the distorted cell without it, and moves with its band edge from r²SCAN to HSE06. Counted from the valence-band top, the runs put the level (+2/+1) at 4.13 eV.", "O₂ is taken as no richer than at 1000 K and 1 bar, and all else is at 0 K. With the Fermi level less than 1.65 eV above the valence-band top its energy is below zero, so it would form until it had pushed the Fermi level back.", "The remaining notes are on the crystal's structure and ground state.", "The crystal lies 10 meV per atom above another structure of this formula, one from Alexandria in space group P4_122."], "on_the_method": {"known_error": "This sort of defect wasn't checked systematically, but donors' levels deeper than 0.1 eV were 0.4 eV from measured ones on average, and anion vacancies' 0.6 eV; formation energies were 0.5 eV off for Schottky and Frenkel pairs, nearly all in halides, and a like calculation of neutral oxygen vacancies was 0.8 eV off."}}, "run_times": {"this_property": ["Our DFT code, r²SCAN single point (14 atoms, 4×4×4 k-mesh): 9 s on 4 vCPUs (AMD EPYC).", "Our DFT code, HSE06 single point with band energies (14 atoms, 3×3×3 k-mesh, bands at 1 k-point): 14 s on 16 vCPUs (AMD EPYC).", "Our DFT code, r²SCAN single point with band energies (14 atoms, 5×5×5 k-mesh, bands at 4 k-points): 11 s on 4 vCPUs (AMD EPYC).", "Our DFT code, r²SCAN DFPT Γ-point phonons, permittivity and Born charges with their ground state (14 atoms, 4×4×4 k-mesh, further k-points of its own for the field's response): 23 s on 16 vCPUs (AMD EPYC).", "pydefect, finite-size charge corrections, 9 runs: 2 to 5 s each on 4 vCPUs (AMD EPYC), summing to 32 s.", "Its runs, timed or not, include those on the perfect crystal, and any on an element, but not those behind its hull of competing phases."]}}